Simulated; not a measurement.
{"formula": "Au4InSb", "space_group": "Cm", "property": "Mössbauer parameters", "of": {"nucleus": "121Sb"}, "method": {"name": "r²SCAN", "program": "dft", "known_error": "In our tests its isomer shifts missed 16 measured ones by 0.5 mm/s on average, and its quadrupole couplings missed 83 measured ones of various elements, three of them Sb's, by 10% in the median."}, "notes": ["The parameters are for atoms at rest. Velocities are for the γ ray of 37.13 keV. The coupling is eQVzz, for the ground level's tabulated quadrupole moment Q of −543 mb (Stone, IAEA, INDC(NDS)-0833, 2021).", "The isomer shift is against InSb, from the density at the nucleus by a straight line that is fitted to the measured shifts of 16 sites. In our tests that line put InSb itself at +0.47 mm/s, and not at zero. How well it ranks similar crystals hasn't been tested.", "Spin–orbit coupling is left out, which can move the gradients at and beside Au, In and Sb. In our tests it moved some heavy elements' by next to nothing, and Bi's in Bi₂Se₃ by over half."], "caution": "The crystal's structure or ground state is in some doubt; see the notes after the results.", "structure": {"cell": {"a": 8.109, "b": 4.73, "c": 7.67, "beta": 115.53}, "sites": [["Au", "2a", 0, 0, 0], ["Au", "2a", 0.0676, 0, 0.386], ["Au", "2a", 0.4184, 0, 0.4225], ["Au", "2a", 0.5966, 0, 0.8471], ["In", "2a", 0.6811, 0, 0.252], ["Sb", "2a", 0.2305, 0, 0.7777]], "relaxed_in": "r²SCAN", "starting_structure": "a calculated one from the Alexandria database"}, "values": {"sites": {"Sb": {"isomer_shift_mm_per_s": -1.76, "quadrupole_coupling_mm_per_s": 3.61, "Vzz_1e21_V_per_m2": -8.23, "asymmetry": 0.67, "Vzz_axis": "at 14° to its shortest bond (to Au)"}}}, "ground_state": {"method": "r²SCAN", "program": "dft", "energy_above_hull_meV_per_atom": 47, "magnetic_order": "none"}, "notes_on_the_results": {"notes": ["By Löwdin's projections, Sb's valence shell holds 1.83 s and 3.52 p electrons, of which the p orbital along the axis of Vzz holds 1.20 electrons, and the two across it 1.16 each on average. These counts move charge from anions to cations, so they compare only between sites with like neighbours, and to about 0.03 electron. In our tests an imbalance of under 0.2 electron followed the gradient poorly. In a few test crystals an s electron was worth about −19 mm/s of shift, and a p electron +1.", "The remaining notes are on the crystal's structure and ground state.", "The crystal's relaxation moved far from the starting structure.", "The crystal's relaxation began in space group P1 with 6 atoms in the primitive cell, and ended within 0.03 Å of the higher symmetry of space group Cm."]}, "run_times": {"this_property": ["r²SCAN single point with electric field gradients, 2 runs (6 atoms): 37 s (1,568 k-points) and 78 s (3,060 k-points) on 16 vCPUs (AMD EPYC).", "r²SCAN single point (6 atoms, 792 k-points): 30 s on 16 vCPUs (AMD EPYC).", "Together these used 39 vCPU-minutes."]}}